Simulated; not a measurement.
{"formula": "Cs2Ag2Cd", "space_group": "R-3m", "property": "relaxed structure and formation energy", "method": {"name": "r²SCAN+rVV10", "program": "dft", "known_error": "On layered crystals in our tests, it missed measured formation enthalpies by 0.08 eV per atom and volumes by 1.9% on average. Its competing phases and elements may have used any of our builds. Put on one zero, their energies agreed within 0.13 meV per atom in nine of ten, but about one magnetic run in fifty ended in another state."}, "notes": ["A learned potential took the relaxation's first steps, and DFT finished it. No distortion of lower symmetry was looked for, except any that an order of spins or orbitals brings, so the crystal may be unstable against one.", "The hull is built from a list of measured and predicted phases of these elements, in the same method. Most of those were relaxed by a learned potential and then loosely by DFT, which in a few left the potential's cell as it was.", "In our tests the cohesive energies of 22 transition metals missed by 0.4 eV per atom on average, and a compound carries its elements' errors in proportion.", "The states at the Fermi level are averaged over about 0.1 eV.", "The formation energy is relative to bcc Cs, fcc Ag and hcp Cd.", "Our list of phases has no other structure of this formula, so none was compared."], "caution": "Some of these results are doubtful; see the notes after them.", "structure": {"cell": {"a": 4.863, "c": 33.589}, "sites": [["Cs", "6c", 0, 0, 0.4248], ["Ag", "6c", 0, 0, 0.3231], ["Cd", "3a", 0, 0, 0]], "relaxed_in": "r²SCAN+rVV10", "before_relaxation": {"source": "a guess, made by putting other elements into another crystal's structure, and relaxing or resizing it with learned potentials", "space_group": "R-3m", "cell": {"a": 4.92, "c": 33.907}, "sites": [["Cs", "6c", 0, 0, 0.4255], ["Ag", "6c", 0, 0, 0.3246], ["Cd", "3a", 0, 0, 0]]}}, "values": {"formation_energy_eV_per_atom": -0.008, "energy_above_hull_meV_per_atom": 31, "cohesive_energy_eV_per_atom": 1.85, "band_gap_eV": 0.0, "states_at_fermi_level_per_eV_per_atom": 0.47, "unenhanced_sommerfeld_coefficient_mJ_per_K2_per_mol_of_atoms": 1.1, "density_g_per_cm3": 4.3, "volume_Å3_per_atom": 45.87, "magnetic_order": "ferromagnetic", "kind_of_order_is_decided_in_this_method": false, "net_moment_μB_per_formula_unit": 0.29, "dimensions_of_bonding": 2, "is_polar": false, "nearest_neighbours_Å": {"Ag–Cd": 2.83, "Cs–Ag": 3.42}, "neighbours": {"Cs": "4 Ag (1 at 3.42 and 3 at 3.92 Å)", "Ag": "3 Cd at 2.83 Å, 3 Ag at 2.89 Å and 4 Cs (1 at 3.42 and 3 at 3.92 Å)", "Cd": "6 Ag at 2.83 Å"}, "lowest_mixture_of_other_formulas": [{"formula": "Ag3Cd", "space_group": "Pm-3m", "share_of_atoms": 0.533, "formation_energy_eV_per_atom": -0.058, "structure_is_from": "the Materials Project"}, {"formula": "Cs", "share_of_atoms": 0.388}, {"formula": "Cs3Cd16", "space_group": "P4/nnc", "share_of_atoms": 0.079, "formation_energy_eV_per_atom": -0.091, "structure_is_by_analogy": true}], "energy_above_that_mixture_meV_per_atom": 31}, "notes_on_the_results": {"notes": ["The strongest bonds, judged by their lengths, form layers, and the shortest contact between those is Cs–Cs at 5.05 Å.", "The relaxed crystal is itself among the listed phases, one built by analogy with a form of Cs₂Pt₂Cd.", "The magnetic order is undecided, since no order with opposed spins was tried. DFT often gives a metal weak moments that the real one lacks, so this one's may not be real."]}, "run_times": {"relaxation_and_ground_state": ["The learned potential PET-MAD, first guess at the structure, which DFT may not use (5 atoms): 17 s on 4 vCPUs (Intel Xeon).", "r²SCAN+rVV10 single point, 4 runs (5 atoms): from 9 s (196 k-points, light settings) to 37 s (196 k-points, spin-polarised, light settings) on 4 vCPUs (Intel Xeon), summing to 80 s.", "r²SCAN+rVV10 relaxation, 3 runs (5 atoms): from 10 s (200 k-points, 5 steps) to 39 s (400 k-points, spin-polarised, 5 steps) on 16 vCPUs (Intel Xeon), summing to 62 s.", "r²SCAN+rVV10 single point with band energies (5 atoms, 400 k-points, bands at 104 k-points, spin-polarised): 16 s on 16 vCPUs (Intel Xeon).", "Together these used 27 vCPU-minutes."]}}